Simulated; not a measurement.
{"formula": "SrMgPtAg", "space_group": "R3m", "property": "electric field gradients and quadrupole couplings", "method": {"name": "r²SCAN", "program": "dft", "known_error": "These runs use's own PAW data, which differ from the ground state's."}, "notes": ["The gradients are for atoms at rest. Vzz is the tensor's principal value of largest size. A coupling is the size of eQVzz/h, for the isotope's tabulated quadrupole moment Q (Stone, IAEA, INDC(NDS)-0833, 2021).", "Spin–orbit coupling is left out, which can move the gradients at and beside Pt. In our tests it moved some heavy elements' by next to nothing, and Bi's in Bi₂Se₃ by over half.", "We haven't compared a gradient at Pt with measurement, so the known error doesn't cover it."], "caution": "Some of these results are doubtful; see the notes after them.", "structure": {"cell": {"a": 4.597, "c": 15.813}, "sites": [["Sr", "3a", 0, 0, 0], ["Mg", "3a", 0, 0, 0.4865], ["Pt", "3a", 0, 0, 0.7989], ["Ag", "3a", 0, 0, 0.2029]], "relaxed_in": "r²SCAN", "starting_structure": "a calculated one from the Alexandria database"}, "values": {"sites": {"Sr": {"Vzz_1e21_V_per_m2": -5.32, "asymmetry": 0.0, "isotope": "87Sr", "quadrupole_coupling_size_MHz": 39.2, "highest_NQR_line_MHz": 6.54}, "Mg": {"Vzz_1e21_V_per_m2": 2.7, "asymmetry": 0.0, "isotope": "25Mg", "quadrupole_coupling_size_MHz": 13.0, "highest_NQR_line_MHz": 3.89}, "Pt": {"Vzz_1e21_V_per_m2": 11.4, "asymmetry": 0.0, "Vzz_axis": "along c"}, "Ag": {"Vzz_1e21_V_per_m2": 7.96, "asymmetry": 0.0}}}, "ground_state": {"method": "r²SCAN", "program": "dft", "energy_above_hull_meV_per_atom": 72, "magnetic_order": "none"}, "notes_on_the_results": {"notes": ["By Löwdin's projections in the DFT code, Pt's d orbitals hold 9.39 electrons, and dxy + dx²−y² − (dxz + dyz)/2 − dz² is −0.02, with z along the axis of Vzz. These counts move charge from anions to cations, so they compare only between sites with like neighbours, and to about 0.03 electron. A positive imbalance makes Vzz more positive, but uneven p orbitals, which aren't counted, often outweigh it.", "The gradient at Pt is what is left of large parts that cancel.", "At Sr, Mg and Ag, a coarser mesh of k-points may change the gradient by up to a quarter, or by 0.04 × 10²¹ V/m² where it is small."]}, "run_times": {"this_property": ["r²SCAN single point with electric field gradients (4 atoms, 12,348 k-points): 2.3 min on 4 vCPUs (Intel Xeon).", "r²SCAN single point with electric field gradients on a coarser k-mesh as a check (4 atoms, 5,324 k-points): 71 s on 4 vCPUs (Intel Xeon).", "r²SCAN single point (4 atoms, 2,560 k-points): 35 s on 4 vCPUs (AMD EPYC).", "Together these used 16 vCPU-minutes."]}}